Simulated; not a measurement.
{"formula": "Y(NO3)3", "space_group": "P2_1/c", "property": "Seebeck coefficient against doping and temperature", "of": {"carriers": "holes"}, "method": {"name": "Boltzmann equation at a constant relaxation time, on HSE06's bands with spin–orbit coupling, as our own script fitted them to its levels and r²SCAN's", "program": "The DFT code and BoltzTraP2 26.3.1", "known_error": "In our only tests with gaps over 1 eV in r²SCAN, on three oxides and TiCoSb, whose gaps reach 2.2 eV, it fell short of all 14 measured coefficients, typically by a third. Our checks add no k-points between the lines that a note describes, so a value can occasionally be off by several times what they show, above all where many bands cross near an edge, as in a supercell."}, "notes": ["Each mass is that of one parabolic band with as many holes and the same conductivity or Seebeck coefficient.", "The values without an axis are for grains of all orientations side by side. In so low a symmetry the axes are the conductivity's principal ones, which are found anew at each doping and temperature.", "While one sign of carrier conducts, the coefficient depends on how the relaxation time changes with energy, and not on its length. The second set of values has scattering in proportion to the density of states, which in doped crystals missed measurements by more, nearly always falling short, and sometimes had the wrong sign.", "Doping only moves the Fermi level in the static crystal's bands, which is crude at 10²¹ per cm³. Phonon drag and polarons are left out, and whether the crystal can be so doped or so heated isn't calculated.", "The remaining notes are on the crystal's structure and ground state.", "The gap in r²SCAN+rVV10 is typically 20 to 30% too narrow, by our tests."], "caution": "Some of these results are doubtful; see the notes after them.", "structure": {"cell": {"a": 10.876, "b": 6.098, "c": 9.567, "beta": 93.06}, "sites": [["Y", "4e", 0.2375, 0.178, 0.2105], ["N", "4e", 0.0075, 0.1123, 0.6715], ["N", "4e", 0.2894, 0.7288, 0.195], ["N", "4e", 0.3847, 0.2149, 0.9691], ["O", "4e", 0.0474, 0.2375, 0.5804], ["O", "4e", 0.0779, 0.07, 0.777], ["O", "4e", 0.0975, 0.5349, 0.8425], ["O", "4e", 0.2219, 0.6795, 0.6015], ["O", "4e", 0.2658, 0.2307, 0.9556], ["O", "4e", 0.3147, 0.5309, 0.1876], ["O", "4e", 0.3323, 0.6575, 0.7947], ["O", "4e", 0.4285, 0.1543, 0.085], ["O", "4e", 0.4445, 0.2385, 0.3687]], "relaxed_in": "r²SCAN+rVV10", "starting_structure": "a calculated one from the Materials Project"}, "values": {"net_doping_per_cm3": [1e+18, 1e+19, 1e+20, 1e+21], "seebeck_coefficient_microvolt_per_K": {"300 K": [764, 565, 366, 164], "600 K": [802, 604, 405, 204], "900 K": [828, 629, 431, 231]}, "seebeck_coefficient_with_scattering_by_density_of_states_microvolt_per_K": {"300 K": [754, 556, 357, 155], "600 K": [790, 592, 393, 192], "900 K": [815, 617, 418, 217]}, "seebeck_coefficient_by_axis_microvolt_per_K": {"best conducting": {"300 K": [762, 563, 364, 159], "600 K": [788, 590, 391, 187], "900 K": [808, 609, 410, 208]}, "second": {"300 K": [788, 590, 391, 187], "600 K": [829, 631, 432, 232], "900 K": [856, 657, 458, 259]}, "third": {"300 K": [713, 515, 317, 128], "600 K": [802, 603, 406, 214], "900 K": [843, 644, 446, 250]}}, "conductivity_over_relaxation_time_1e18_per_ohm_m_s": {"300 K": [0.0022, 0.022, 0.22, 2.1], "600 K": [0.0016, 0.016, 0.16, 1.5], "900 K": [0.0011, 0.011, 0.11, 1.1]}, "conductivity_over_relaxation_time_by_axis_1e18_per_ohm_m_s": {"best conducting": {"300 K": [0.0043, 0.043, 0.43, 4.1], "600 K": [0.0029, 0.029, 0.28, 2.6], "900 K": [0.0019, 0.019, 0.19, 1.7]}, "second": {"300 K": [0.0017, 0.017, 0.17, 1.8], "600 K": [0.0015, 0.015, 0.15, 1.4], "900 K": [0.0012, 0.012, 0.12, 1.2]}, "third": {"300 K": [0.00067, 0.0067, 0.065, 0.49], "600 K": [0.00039, 0.0039, 0.039, 0.35], "900 K": [0.0003, 0.003, 0.029, 0.28]}}, "fermi_level_below_the_valence_band_top_eV": {"300 K": [-0.18, -0.12, -0.06, 0.01], "600 K": [-0.4, -0.28, -0.16, -0.04], "900 K": [-0.64, -0.46, -0.28, -0.1]}, "conductivity_mass_in_electron_masses": {"300 K": [13, 13, 13, 13], "600 K": [18, 18, 18, 19], "900 K": [25, 25, 25, 26]}, "seebeck_mass_in_electron_masses": {"300 K": [8.1, 8.1, 8.0, 7.0], "600 K": [5.5, 5.5, 5.4, 5.0], "900 K": [4.4, 4.4, 4.4, 4.2]}, "highest_power_factor_over_relaxation_time_1e10_W_per_m_K2_s": {"300 K": 5.8, "600 K": 6.1, "900 K": 5.7}, "doping_at_that_power_factor_per_cm3": {"300 K": 8e+20, "600 K": 1e+21, "900 K": 1e+21}, "seebeck_coefficient_at_that_power_factor_microvolt_per_K": {"300 K": 188, "600 K": 204, "900 K": 231}, "gap_of_these_bands_eV": 5.36}, "ground_state": {"method": "r²SCAN+rVV10", "program": "dft", "energy_above_hull_meV_per_atom": 0, "magnetic_order": "none"}, "notes_on_the_results": {"notes": ["The holes are so heavy that they may hop rather than move in bands, which the calculation assumes.", "The bands are r²SCAN's, corrected by a fit to HSE06's own levels at 25 k-points. Near the edges the fit misses a point that is left out of it by about 3 meV, on average.", "The bands have a gap of 5.36 eV, against a gap of 3.92 eV in r²SCAN with spin–orbit coupling.", "Within 0.3 eV of their top, the valence bands have maxima at Γ (one valley), at the zone-boundary point k = (0, 0, 0.5) (one valley, 0.03 eV lower), at the zone-boundary point k = (0, 0.5, 0) (one valley, 0.04 eV lower), at Γ (one valley, 0.10 eV lower) and further off at other points. Here k is in the reciprocal axes of the conventional cell. Valleys with a barrier of under 15 meV between them count as one. Where two bands cross, the interpolation can make the crossing look like a valley.", "The sums count the calculated bands' states within 1.2 eV of the band edges, with BoltzTraP2's limit on the Fermi function's argument (fd._FD_XMAX) set to 60. For the second set, our script finds the mean squared velocity at each energy in bins of 0.005 meV, on up to eight randomly shifted k-meshes.", "BoltzTraP2 interpolated the bands from 111 k-points that symmetry leaves distinct, and misses further points near the edges by about 2 meV. The crystal's lattice planes lie up to 10.9 Å apart, so each k-point near a band edge was put on a line of 12 across the zone, at right angles to those planes. As a check, the sums were repeated with lines of half as many, and with a Fourier series that is smoother from one line to the next, each time with other random shifts. That changes the given tables of Seebeck coefficients and conductivities by 4% or less, with a coefficient's size taken as at least 86 μV/K and at most 500.", "The highest power factor is sought among the dopings of 10¹⁷ to 10²¹ per cm³ that give the coefficient the carriers' own sign, and leave the Fermi level within 0.5 eV of the gap. At 600 and 900 K it is still rising at one of those limits."]}, "run_times": {"this_property": ["r²SCAN single point, 2 runs (52 atoms): 11 s (18 k-points) and 15 s (72 k-points) on 16 vCPUs (AMD EPYC).", "r²SCAN single point with band energies, 2 runs (52 atoms, 18 k-points): 9 s (bands at 5 k-points) and 29 s (bands at 66 k-points) on 16 vCPUs (AMD EPYC).", "r²SCAN+SOC single point with band energies, 4 runs (52 atoms, 18 k-points): from 26 s (bands at 5 k-points) to 48 s (bands at 20 k-points) on 16 vCPUs (AMD EPYC), summing to 2.7 min.", "Gaussian-process model of a hybrid's correction to the bands, 3 runs: 1 to 2 s each on 4 vCPUs (AMD EPYC), summing to 4 s.", "HSE06+SOC single point with band energies, 4 runs (52 atoms, 8 k-points, light settings): from 5.3 min (bands at 2 k-points) to 9.8 min (bands at 6 k-points) on 8 vCPUs (Intel Xeon), summing to 33 min.", "r²SCAN+SOC single point with band energies, 2 runs (52 atoms, 18 k-points, bands at 40 k-points): 1.9 min each on 16 vCPUs (Intel Xeon).", "BoltzTraP2, band interpolation and Boltzmann transport, 3 runs (52 atoms, 39 bands): from 25 s (60 irreducible k-points) to 32 s (111 irreducible k-points) on 4 vCPUs (AMD EPYC), summing to 83 s.", "BoltzTraP2, band interpolation and search for valleys (52 atoms, 39 bands, 37 irreducible k-points): 3 s on 4 vCPUs (AMD EPYC).", "Together these used 6.6 vCPU-hours."]}}